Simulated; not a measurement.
{"formula": "Mg5Pd3Ag", "space_group": "P6_3/mcm", "property": "optical response and colour of a metal", "method": {"name": "r²SCAN", "program": "dft", "known_error": "In our tests on 21 metals, its reflectance near 633 nm missed the measured one by 4 percentage points in the median, but by 19 to 28 in copper, TiN and AuAl₂, and in an earlier test by 38 in VN."}, "notes": ["The spectrum is that of independent particles, without local fields or spin–orbit coupling. The free electrons' damping isn't calculated, but taken as 0.1 eV. The transitions between bands are smeared by 0.1 eV, and their lifetimes, which would smooth peaks and dips, are left out.", "A reflectance is a flat surface's at normal incidence, and the colour is that of its mirror reflection in daylight. They and ε are means over polarisations. The film is free-standing and has that mean ε, and the sunlight is AM1.5G. The sphere is far smaller than the wavelength, and a value for a range is a mean over photon energy.", "The lowest plasmon is taken as the first energy at which ε₁ rises through zero with an ε₂ under 2, or under 5 if that zero is sharp. The strongest peak of energy loss can lie far higher."], "structure": {"cell": {"a": 7.962, "c": 5.599}, "sites": [["Mg", "4d", "1/3", "2/3", 0], ["Mg", "6g", 0.3022, 0, 0.25], ["Pd", "6g", 0.6326, 0, 0.25], ["Ag", "2b", 0, 0, 0]], "relaxed_in": "r²SCAN", "starting_structure": "a calculated one from the Alexandria database"}, "values": {"unscreened_plasma_energy_of_free_electrons_eV": 6.48, "least_unscreened_plasma_energy_over_polarisations_eV": 6.17, "polarisation_of_plasmon_and_onset": "none, as they are those of the mean ε", "lowest_plasmon_eV": 7.59, "interband_onset_eV": null, "reflectance_percent": {"450 nm": 55, "550 nm": 74, "633 nm": 82, "650 nm": 83}, "permittivity_at_633_nm": {"ε1": -14, "ε2": 6.4}, "interband_ε2": {"0.5 eV": 128, "0.75 eV": 44, "1 eV": 20, "1.25 eV": 10, "1.5 eV": 6.9, "2 eV": 5.6, "3 eV": 6.7, "5 eV": 3.3}, "plasmonic_quality_−ε1/ε2_at_633_nm": 2.2, "colour_CIELAB": {"L*": 89, "a*": 2, "b*": 16, "C*": 16}, "sunlight_absorbed_by_an_opaque_piece_percent": 19, "daylight_through_a_10_nm_film_percent": 47, "width_of_hyperbolic_range_eV": 0.0, "absorption_of_a_small_sphere_in_water_um2_per_um3": {"400 to 700 nm": 29, "700 to 1350 nm": 1.9}, "mean_interband_ε2_from_800_to_2500_nm": 32}, "ground_state": {"method": "r²SCAN", "program": "dft", "energy_above_hull_meV_per_atom": 63, "magnetic_order": "none"}, "notes_on_the_results": {"notes": ["The free electrons' plasma energy is 6.48 eV (6.6 across c and 6.2 along c). With the transitions between bands, the lowest plasmon lies at 7.59 eV, where the mean ε₁ rises through zero and ε₂, with the free electrons' part, is 1.8. By axis, the lowest plasmons are: 7.65 eV across c and 7.43 eV along c.", "Up to 8 eV, the mean ε₂ of the transitions between bands has a local peak of 7.2 at 2.8 eV. It is already over 1 at 0.3 eV, the lowest energy that is looked at, so no onset is given. A clear window, in which it stays under 1 just above the plasmon, is looked for only where the plasmon lies under 5 eV.", "At 633 nm, depending on the polarisation, it reflects 79% across c and 89% along c, a contrast of 10 points.", "The absorption of a small sphere of it in water has no strong, clear peak between 0.5 and 5 eV, but rises to 136 μm² per μm³ by 5 eV. The sphere's plasmon needs ε₁ near −3.5 and a small ε₂.", "From 7.43 eV to 7.64 eV, ε₁ is negative for one polarisation and positive for another. But to count as hyperbolic it has to be larger in size than ε₂ in both, and no such range is 0.05 eV wide. Within that stretch it comes nearest at 7.55 eV, where ε is −0.11 + 1.8i across c and 0.11 + 1.8i along c."]}, "run_times": {"this_property": ["r²SCAN single point with independent-particle optics (18 atoms, 288 k-points, 247 bands, k·p interpolation between the k-points): 5.0 min on 4 vCPUs (Intel Xeon)."]}}